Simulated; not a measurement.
{"formula": "Cu5IrCl12", "space_group": "C2/m", "property": "magnetic ordering temperature, exchange couplings and magnons", "method": {"name": "r²SCAN linear response, with a classical Monte Carlo", "program": "The DFT code and UppASD 6.0.2"}, "notes": ["These values belong to the calculated collinear order, which may well not be the real one, and another order would have others.", "The spins are turned slightly, with all the electrons free to relax, and the energy is mapped on E = −Σ J e·e over pairs of unit vectors, so a positive J favours parallel spins.", "The response leaves out the U with which the crystal was relaxed.", "The model leaves out anisotropy, which can hold a collinear order against a small gain.", "The Curie–Weiss temperature is much rougher than an ordering temperature, and can have the wrong sign where couplings compete.", "A coupling's neighbours are the number of such pairs that an atom of its first site has, on average.", "An element's sites are numbered as they come in the structure.", "The values leave out spin–orbit coupling.", "The remaining notes are on the crystal's structure and ground state.", "r²SCAN+U+rVV10 can choose the wrong magnetic order, or give one to a crystal that really has none."], "caution": "Some of these results are doubtful; see the notes after them.", "structure": {"cell": {"a": 6.468, "b": 10.115, "c": 11.681, "beta": 102.97}, "sites": [["Cu", "2a", 0, 0, 0], ["Cu", "4g", 0, 0.3332, 0], ["Cu", "4h", 0, 0.1671, 0.5], ["Ir", "2d", 0, 0.5, 0.5], ["Cl", "4i", 0.1455, 0, 0.3954], ["Cl", "4i", 0.3296, 0, 0.8807], ["Cl", "8j", 0.0885, 0.335, 0.3787], ["Cl", "8j", 0.1686, 0.1667, 0.1197]], "relaxed_in": "r²SCAN+U+rVV10 (U = 3 eV on Cu)", "starting_structure": "a calculated one from the Alexandria database"}, "values": {"curie_temperature_K": null, "mean_field_temperature_K": null, "curie_weiss_temperature_K": 37, "model_keeps_the_order": false, "magnon_bandwidth_meV": null, "mean_spins_with_what_they_induce_μB": {"Cu1": 0.97, "Cu2": 0.96, "Cu3": 0.56}, "chief_couplings": [{"pair": "Cu1–Cu2", "distance_Å": 3.37, "neighbours": 2, "J_meV": 7.3}, {"pair": "Cu1–Cu2", "distance_Å": 3.65, "neighbours": 4, "J_meV": -0.04}, {"pair": "Cu1–Cu2", "distance_Å": 6.74, "neighbours": 2, "J_meV": -3.9}, {"pair": "Cu2–Cu2", "distance_Å": 3.37, "neighbours": 1, "J_meV": 6.7}, {"pair": "Cu2–Cu2", "distance_Å": 3.65, "neighbours": 2, "J_meV": -0.03}, {"pair": "Cu2–Cu2", "distance_Å": 6.74, "neighbours": 1, "J_meV": -3.5}, {"pair": "Cu3–Cu3", "distance_Å": 3.38, "neighbours": 1, "J_meV": 1.6}, {"pair": "Cu3–Cu3", "distance_Å": 3.64, "neighbours": 2, "J_meV": 0.36}, {"pair": "Cu3–Cu3", "distance_Å": 6.74, "neighbours": 1, "J_meV": 9.2}, {"pair": "Cu3–Cu3", "distance_Å": 7.3, "neighbours": 2, "J_meV": 1.8}, {"pair": "Cu2–Cu3", "distance_Å": 7.73, "neighbours": 4, "J_meV": 0.4}]}, "ground_state": {"method": "r²SCAN+U+rVV10", "program": "dft", "energy_above_hull_meV_per_atom": 10, "magnetic_order": "ferromagnetic", "kind_of_order_is_decided_in_this_method": false}, "notes_on_the_results": {"notes": ["An oxide or a halide without a gap is often a false metal, whose couplings can be far from the real crystal's.", "In this calculation it is a metal. The moments on Cl2 (0.19 μB) and Cl4 (0.20 μB) count as induced, and not as spins. Induced moments are by Hirshfeld's partitioning.", "All of one atom's couplings add up to: Cu1 +7.93, Cu2 +8.08, Cu3 +17.7 meV. The model fades them out between 12 and 24 Å, and each sum is of the faded ones, though the chief couplings are given whole. Couplings that aren't listed change these sums markedly.", "Cooled in UppASD, the model ends in a spiral or canted state, 0.80 meV per spin below this order. That gain is 11.9% of the cooled state's energy. In that state the Cu1–Cu2 pairs at 3.37 Å that are parallel in this order have a mean cosine of +0.60, and the Cu1–Cu2 pairs at 6.74 Å that are parallel in this order have a mean cosine of −0.40.", "In a classical Monte Carlo (UppASD) the cooled state orders at 31 K, against 60 K in mean field. Since that state isn't the collinear order that was calculated, neither of its temperatures is given as a value. Couplings from small turns may not hold so far from the calculated order, so they suggest only that turning some spins would lower it. Moments this small change their size as they turn, which the model leaves out, so the temperatures may be wrong by a factor of two or more.", "The response is on a k-mesh of 256 points, with a smearing of 0.1 eV.", "A metal's distant couplings converge slowly. In our test on 142 metals of up to 16 atoms, by the force theorem, a k-mesh 1.5 times as fine, with the couplings faded out by 36 Å, changed the mean-field temperature by a median 1%. It changed those stiffnesses and magnon speeds that we would give as values by a median 3%, and one in ten by over 14%, and it reversed the order's stability against small turns in 9 of the metals.", "The remaining notes are on the crystal's structure and ground state.", "The magnetic order is undecided, since the lowest states are too close to rank with confidence.", "The crystal comes out as a metal with its U, which suits insulators: a U favours moments, and an order of charges or orbitals that would open a gap can be missed."]}, "run_times": {"this_property": ["r²SCAN single point (18 atoms, 45 k-points, spin-polarised, light settings): 18 s on 16 vCPUs (Intel Xeon).", "r²SCAN single point with exchange couplings (18 atoms, 256 k-points, spin-polarised): 18 min on 16 vCPUs (Intel Xeon).", "UppASD, classical Heisenberg Monte Carlo temperature scan with the model's ground state (5 spins and 1,927 couplings per cell, supercells of some thousands of spins): 6.8 min on 2 vCPUs (AMD EPYC).", "Together these used 5.1 vCPU-hours."]}}